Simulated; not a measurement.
{"fragment": "CH3CCHCCH", "formula": "C5H5", "face": "CoSi(100)", "about": "Part of a network of reactions for the thermal atomic layer deposition of CoSi on itself. The slab was cut from the crystal at rev-vdW-DF2's lattice (a = 4.419 Å), and is 7.5 Å thick, with its lowest 50% of atoms held and Co and Si outermost. In rev-vdW-DF2 it had the lowest surface energy, by only 1 to 3%, of 29 endings of 6 low-index faces that aren't polar, each in its smallest cell, at chemical potentials midway between those of the film's equilibria with its two neighbouring solids. In rev-vdW-DF2's tests of this slab with Cl, CO and an adatom, a finer k-mesh than the energies' moved an energy of adsorption by up to 0.008 eV (0.5%), a wider cell (where the site was the same) by 0.005 eV (0.3%), and more held layers by 0.01 eV (0.7%), where the percentages are of those energies' mean size. The clean slab has no moment in rev-vdW-DF2, but r²SCAN+rVV10 has a magnetic state that is 20 meV an atom lower, which isn't used.", "method": "Plane-wave PAW DFT. rev-vdW-DF2 made the structures and vibrations, from starts that learned potentials proposed, and r²SCAN+rVV10, optB88-vdW and RPBE are single points on those structures. optB88-vdW is close kin to rev-vdW-DF2, so their agreement shows little, and RPBE has no dispersion, so it binds large fragments too weakly. A star marks what is adsorbed. Each fragment is alone in its cell on a clean face, where a film that grows is crowded and rough. Energies are electronic, with no zero-point energy unless they say so. The slab is Co48Si48, with its lowest 48 atoms held, in a cell of 1.17 nm² by 25 Å, with a dipole correction. Its k-mesh is 2×2 shifted for structures and 3×3 for energies, which are extrapolated from a Gaussian smearing of 0.2 eV. Each energy had a search for lower electronic states. rev-vdW-DF2's also tested for a magnet, and the other methods have spin only where it found one. Free molecules and solids were relaxed in rev-vdW-DF2 too, in cells and meshes of their own, and each method has one cutoff for them and the slab. Atoms count as bonded within 1.22 times the sum of their covalent radii plus 0.1 Å, and hollows of different stacking aren't told apart. Wavenumbers are with the slab held still, so by the reduced mass the stretch of a bond to one of its atoms is too low, by up to about half where that atom is much the lighter.", "search": "The learned potential PET-MAD relaxed 112 starts, which were made by docking it at random sites. It then tried 96 changes to the lowest. Another learned potential relaxed 144 more starts. DFT relaxed 3 of the proposed structures.", "known_errors": ["Against 9 binding energies of H, O and small molecules on Ru, Rh and Ir, derived from measurements, the mean absolute error was 0.33 eV (29% of the mean size) in rev-vdW-DF2, 0.49 (43%) in r²SCAN+rVV10, 0.33 (29%) in optB88-vdW and 0.29 (25%) in RPBE. In rev-vdW-DF2, all of them were too strong. RPBE's error is mostly that of NH₃ and two alkanes, which it binds too weakly or not at all. In rev-vdW-DF2, 7 differences between them of over 0.2 eV (0.61 on average) were 25% off, and 100% had the right sign. So rev-vdW-DF2 missed our pass mark (0.2 eV and 25%, with differences under 50% off and 85% right in sign). Trends between faces are barely tested. No measured case had a halogen, a precursor or a large ligand, or was on Mo or a compound.", "A random 75 early fragments were searched again, about three times as hard and from another seed. In rev-vdW-DF2 that found a state over 0.1 eV lower (3% of a mean formation energy) in 6 of them, by at most 0.8 eV. The larger ones among them had had about 50 to 65 starts on PET-MAD, where later ones have 112."], "first_starts_that_became_something_else_on_PET-MAD": {"cyclo[C(CH3)CHCCH]*": 2, "CH3CCCCH* + H*": 1}, "formation_energy_eV": {"reaction": "5 CH4(g) → CH3CCHCCH* + 7.5 H2(g)", "rev-vdW-DF2": 4.59, "r²SCAN+rVV10": 5.03, "optB88-vdW": 4.71, "RPBE": 6.3, "range": "1.71 eV, 33% of their mean size (0.44 eV without RPBE)", "signs": "agree"}, "in_rev-vdW-DF2": {"bonded": "C to 1 Co and 2 Si; C to 2 Co and 1 Si; C to 1 Co; C to 1 Co and 1 Si", "bonds_to_the_slab_Å": {"C1–Si(s)": [1.89, 2.37], "C1–Co(s)": [2.06], "C3–Co(s)": [2.01, 2.16], "C3–Si(s)": [2.17], "C4–Co(s)": [2.09], "C6–Si(s)": [1.89], "C6–Co(s)": [2.14]}, "own_bonds_Å": {"C1–C3": 1.47, "C3–C4": 1.44, "C4–C6": 1.41, "C6–C7": 1.5}, "bader_charge_e": -2.04, "bader_charges_e": {"C1": -0.86, "C3": -0.47, "C4": -0.09, "C6": -0.74, "C7": 0.03}, "work_function_eV": {"clean": 4.79, "with_it": 4.35}, "d_band_centre_of_the_bonded_atoms_when_clean_eV": -1.15, "largest_move_of_a_slab_atom_Å": 0.15, "wavenumbers_cm-1": "128 148 185 272 287 309 370 424 467 501 546 626 763 850 953 984 1002 1066 1119 1189 1260 1349 1394 1413 1427 2906 2958 2959 2981 3000", "poses_and_their_eV_above_it_on_the_structures_mesh": [["C to 1 Co and 2 Si; C to 2 Co and 1 Si; C to 1 Co; C to 1 Co and 1 Si", 0.0], ["C to 1 Co and 2 Si; C to 2 Co and 1 Si; C to 1 Co; C to 1 Co and 1 Si", 0.05], ["C to 1 Co and 1 Si (×2); C to 2 Co", 0.42]], "structure_Å": "C1 0.00 0.00 1.21; H2 0.00 0.36 2.25; C3 -0.87 -1.15 0.90; C4 -1.81 -1.67 1.85; H5 -2.00 -1.10 2.77; C6 -2.50 -2.86 1.58; C7 -3.50 -3.41 2.55; H8 -2.99 -4.07 3.28; H9 -4.27 -4.02 2.06; H10 -4.00 -2.60 3.12; Si(s) -1.34 0.20 -0.74; Si(s) 1.43 -0.50 0.08; Co(s) 0.23 1.65 0.01; Co(s) -0.31 -2.09 -0.79; Co(s) -2.84 -1.41 0.05; Si(s) -1.81 -3.75 0.06"}, "run_times": ["a search for a fragment's poses with the learned potential PET-MAD (106 atoms): 958 s on 16 vCPUs (AMD EPYC).", "relaxations with a learned potential, and not DFT (106 atoms): 17 s on one shared H100.", "rev-vdW-DF2 relaxation of a slab, 4 runs (96 to 106 atoms): 26 to 309 s each on 16 vCPUs (AMD EPYC, Intel Xeon).", "rev-vdW-DF2 single point on a slab, with a search for lower electronic states, 3 runs (96 to 106 atoms): 18 to 1,027 s each on 16 vCPUs (AMD EPYC).", "r²SCAN+rVV10 single point on a slab, with a search for lower electronic states, 2 runs (96 to 106 atoms): 173 to 291 s each on 16 vCPUs (AMD EPYC).", "optB88-vdW single point on a slab, with a search for lower electronic states, 2 runs (96 to 106 atoms): 42 to 81 s each on 16 vCPUs (AMD EPYC).", "RPBE single point on a slab, with a search for lower electronic states, 2 runs (96 to 106 atoms): 36 to 63 s each on 16 vCPUs (AMD EPYC).", "rev-vdW-DF2 force constants of an adsorbate by finite differences in the DFT code, 2 runs (106 atoms): 696 to 966 s each on 16 vCPUs (AMD EPYC)."]}